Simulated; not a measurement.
{"formula": "Ag5In", "space_group": "C2/m", "property": "orbital make-up of the electronic states", "method": {"name": "r²SCAN, with Löwdin's projections of the states", "program": "our DFT code", "known_error": "In our tests on 61 crystals, our DFT code and VASP agreed within 0.05 eV on a centre and 1 point on a share nine times in ten, but another choice of orbitals often changes a share by 10 to 60% of itself, and typically moves a centre by 0.1 eV, or by 0.3 for an early metal's d and 0.7 for a metal's p."}, "notes": ["Our DFT code projects the states on free atoms' orbitals, made orthogonal by Löwdin's method, and our own script averages over energy, so counts and shares are approximate.", "A shell's centre is the mean energy of the middle 80% of its filled states, over all its element's atoms, and its marks are the means around their 10% and 90% points. Its count includes its share of the bonds, so a formally empty shell has one too.", "Energies are from the Fermi level, and states are counted down to −12 eV, or −17 for In 5s and In 5p. A shell may have gaps between its marks, so its centre is a mean and needn't be a level. Weight in a distant band can pull a mark far out, and the centre too.", "Densities of states are of both spins, and are converged to about 5%, except beside narrow peaks and in dips. Those at the Fermi level are averaged over about 0.1 eV, so beside a steep edge they take in its tail.", "These states are calculated without spin–orbit coupling, which would split In 5p."], "caution": "Some of these results are doubtful; see the notes after them.", "values": {"filled_shells": {"Ag 4d": {"electrons_per_atom": 9.8, "centre_eV": -4.98, "lower_mark_eV": -6.2, "upper_mark_eV": -3.8}, "In 5s": {"electrons_per_atom": 1.4, "centre_eV": -6.09, "lower_mark_eV": -8.3, "upper_mark_eV": -1.3}, "In 5p": {"electrons_per_atom": 2.8, "centre_eV": -3.23, "lower_mark_eV": -6.4, "upper_mark_eV": -0.5}}, "states_at_the_fermi_level_per_eV_per_atom": 0.28, "mean_states_per_eV_per_atom_in_ranges_from_the_fermi_level": {"−1.5 to 0 eV": 0.27, "−0.3 to 0 eV": 0.26, "0 to 0.3 eV": 0.27, "0 to 1.5 eV": 0.25}, "shares_at_the_fermi_level_percent": {"In 5p": 33, "Ag 4d": 13, "In 5s": 7, "the rest": 47}, "states_at_the_fermi_level_per_eV_per_atom_of_its_element": {"Ag 4d": 0.044, "In 5s": 0.11, "In 5p": 0.54}}, "structure": {"cell": {"a": 5.077, "b": 8.842, "c": 5.091, "beta": 109.24}, "sites": [["Ag", "2a", 0, 0, 0], ["Ag", "4g", 0, 0.3322, 0], ["Ag", "4h", 0, 0.1665, 0.5], ["In", "2d", 0, 0.5, 0.5]], "relaxed_in": "r²SCAN", "starting_structure": "a calculated one from the Alexandria database"}, "ground_state": {"method": "r²SCAN", "program": "our DFT code", "energy_above_hull_meV_per_atom": 0, "magnetic_order": "none"}, "notes_on_the_results": {"notes": ["Within 1.5 eV of the Fermi level the density of states, per eV and atom and averaged over about 0.1 eV, is highest (0.28) at −1.05 eV. Within 1.5 eV of the Fermi level it is lowest (0.24) at +1.35 eV.", "The rest of the states lies in shells that aren't named, such as most elements' outer s, or in no orbital, as between the atoms. At the Fermi level it is so large that the named shells are a poor description. Most metals' empty p shells aren't projected on, so their neighbours' counts and shares take in part of that weight."]}, "run_times": {"this_property": ["Our DFT code, r²SCAN single point with density of states (6 atoms, 648 k-points, 3,584-point k-mesh for the density of states): 25 s on 16 vCPUs (AMD EPYC)."]}}